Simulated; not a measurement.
{"formula": "PdAu2Zn6", "space_group": "Immm", "property": "Mössbauer parameters", "of": {"nucleus": "197Au"}, "method": {"name": "r²SCAN", "program": "dft", "known_error": "Those of linear gold(I) were 11 to 38% too small, and those of square-planar gold(III) up to 1.9 mm/s off, most of all where the measured one is near zero."}, "notes": ["Spin–orbit coupling is left out, which can move the gradients at and beside Au. In our tests it moved some heavy elements' by next to nothing, and Bi's in Bi₂Se₃ by over half.", "The line was fitted to shifts from −1.47 to +2.45 mm/s, so one outside that range may be further off."], "values": {"sites": {"Au": {"isomer_shift_mm_per_s": null, "quadrupole_splitting_mm_per_s": 1.54, "Vzz_1e21_V_per_m2": 14.5, "asymmetry": 0.17, "Vzz_axis": "along c"}}}, "structure": {"cell": {"a": 4.396, "b": 7.121, "c": 9.311}, "sites": [["Pd", "2a", 0, 0, 0], ["Au", "4i", 0, 0, 0.3241], ["Zn", "4h", 0, 0.3057, 0.5], ["Zn", "8l", 0, 0.3027, 0.1579]], "relaxed_in": "r²SCAN", "starting_structure": "a calculated one from the Alexandria database"}, "ground_state": {"method": "r²SCAN", "program": "dft", "energy_above_hull_meV_per_atom": 72, "magnetic_order": "none"}, "notes_on_the_results": {"notes": ["The parameters are for atoms at rest. Velocities are for the γ ray of 77.3 keV. The splitting has the sign of eQVzz, for the ground level's tabulated quadrupole moment Q of +547 mb (Stone, IAEA, INDC(NDS)-0833, 2021).", "At Au the isomer shift comes out as +3.98 mm/s.", "By Löwdin's projections in the DFT code, Au's d orbitals hold 9.79 electrons, and dxy + dx²−y² − (dxz + dyz)/2 − dz² is −0.04, with z along the axis of Vzz. These counts move charge from anions to cations, so they compare only between sites with like neighbours, and to about 0.03 electron. A positive imbalance makes Vzz more positive, but uneven p orbitals, which aren't counted, often outweigh it.", "The isomer shift is against a source in Pt, from the density at the nucleus by a straight line that is fitted to the measured shifts of 12 sites. It misses those by nearly a fifth of their range, so the shift isn't given as a value.", "The remaining notes are on the crystal's structure and ground state.", "The crystal's relaxation began in space group C2/m with 9 atoms in the primitive cell, and ended within 0.03 Å of the higher symmetry of space group Immm.", "Another structure of this formula, one from Alexandria in space group C2/m, lies 63 meV per atom below the crystal."]}, "run_times": {"this_property": ["r²SCAN single point with electric field gradients (9 atoms, 2,880 k-points): 31 s on 16 vCPUs (Intel Xeon).", "r²SCAN single point with electric field gradients on a coarser k-mesh as a check (9 atoms, 1,215 k-points): 60 s on 4 vCPUs (Intel Xeon).", "r²SCAN single point (9 atoms, 648 k-points): 42 s on 16 vCPUs (Intel Xeon).", "Together these used 23 vCPU-minutes."]}}